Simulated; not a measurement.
{"formula": "C10H10Br4MnN2", "space_group": "C2/c", "property": "relaxed structure and formation energy", "method": {"name": "r²SCAN+rVV10", "program": "dft", "known_error": "On molecular and organic crystals with hydrogen in our tests, none with a Hubbard U, it put 14 formation energies 0.1 eV per atom below their measured enthalpies, and made volumes 5% too small, on average. Its competing phases and elements may have used any of our builds. Put on one zero, their energies agreed within 0.13 meV per atom in nine of ten, but about one magnetic run in fifty ended in another state."}, "notes": ["The hull is built from a list of measured and predicted phases of these elements, in the same method. Most of those were relaxed by a learned potential and then loosely by DFT, which in a few left the potential's cell as it was.", "In our tests the cohesive energies of 22 transition metals missed by 0.4 eV per atom on average, and a compound carries its elements' errors in proportion.", "The formation energy leaves out zero-point energy, which matters with so much hydrogen, and in our tests those of compounds rich in N–H bonds lay 0.06 to 0.19 eV per atom below their measured enthalpies.", "An organic compound can lie far above the hull and still keep, since its bonds change only over high barriers.", "The groups are judged by their atoms' distances, and leave out bonds to metals.", "A label such as H1 counts that element's sites, in the structure's order.", "Our list of phases has no other structure of this formula, so none was compared.", "Without a U, the gap in r²SCAN+rVV10 of a compound with moments on an open d shell can be several times too narrow.", "r²SCAN+rVV10 can choose the wrong magnetic order, or give one to a crystal that really has none."], "caution": "Some of these results are doubtful; see the notes after them.", "values": {"formation_energy_eV_per_atom": -0.248, "energy_above_hull_meV_per_atom": 178, "cohesive_energy_eV_per_atom": 4.67, "band_gap_eV": 0.79, "gap_is_direct": true, "least_direct_gap_eV": 0.79, "density_g_per_cm3": 2.67, "volume_Å3_per_atom": 12.27, "magnetic_order": "antiferromagnetic", "kind_of_order_is_decided_in_this_method": false, "net_moment_μB_per_formula_unit": 0.0, "covalent_groups_of_non_metals_per_formula_unit": {"C10H10N2": 1}, "dimensions_of_bonding": 1, "is_polar": false, "nearest_neighbours_Å": {"N–H": 1.03, "H–C": 1.08, "C–C": 1.38, "H–Br": 2.56, "Mn–Br": 2.64}, "neighbours": {"N": "1 H at 1.03 Å and 2 C at 1.34 Å (C–N–C 123°)", "H1, H2, H3 and H5": "1 C at 1.08 Å", "H4": "1 N at 1.03 Å, facing 1 Br at 2.56 Å (N–H···Br 133°)", "Mn": "6 Br (2 at 2.64, 2 at 2.72 and 2 at 2.73 Å) [MnBr₆ octahedron, angles 82 to 96°]", "C1": "3 C (2 at 1.40 and 1 at 1.47 Å)", "C2 and C3": "1 H at 1.08 Å and 2 C at 1.38 to 1.40 Å (C–C–C 120°)", "C4 and C5": "1 H at 1.08 Å, 1 N at 1.34 Å and 1 C at 1.38 Å (N–C–C 120°)", "Br1": "1 H at 2.64 Å (bonded to another atom) and 2 Mn at 2.72 and 2.73 Å (Mn–Br–Mn 98°)", "Br2": "1 H at 2.56 Å (bonded to another atom) and 1 Mn at 2.64 Å"}, "lowest_mixture_of_other_formulas": [{"formula": "NH4Br", "space_group": "P-43m", "share_of_atoms": 0.444, "formation_energy_eV_per_atom": -0.6, "structure_is_from": "the Materials Project"}, {"formula": "C", "share_of_atoms": 0.352}, {"formula": "MnBr2", "space_group": "P-3m1", "share_of_atoms": 0.111, "formation_energy_eV_per_atom": -1.219, "structure_is_from": "the Materials Project"}, {"formula": "CH4", "space_group": "I-43m", "share_of_atoms": 0.093, "formation_energy_eV_per_atom": -0.258, "structure_is_from": "the Materials Project"}], "energy_above_that_mixture_meV_per_atom": 178}, "structure": {"cell": {"a": 15.831, "b": 13.103, "c": 7.006, "beta": 114.24}, "sites": [["N", "8f", 0.2242, 0.0831, 0.1352], ["H", "8f", 0.0481, 0.2415, 0.905], ["H", "8f", 0.0738, 0.0832, 0.3197], ["H", "8f", 0.2096, 0.2367, 0.1784], ["H", "8f", 0.2089, 0.4147, 0.7512], ["H", "8f", 0.2348, 0.0717, 0.5927], ["Mn", "4e", 0, 0.417, 0.25], ["C", "8f", 0.0472, 0.0798, 0.8332], ["C", "8f", 0.0861, 0.1705, 0.9368], ["C", "8f", 0.1, 0.0098, 0.3909], ["C", "8f", 0.1754, 0.17, 0.0894], ["C", "8f", 0.1892, 0.0061, 0.5421], ["Br", "8f", 0.1036, 0.4363, 0.0236], ["Br", "8f", 0.114, 0.2777, 0.4915]], "relaxed_in": "r²SCAN+rVV10", "before_relaxation": {"source": "a measured one from the Crystallography Open Database", "space_group": "C2/c", "cell": {"a": 15.996, "b": 13.148, "c": 7.131, "beta": 114.99}, "sites": [["N", "8f", 0.2245, 0.0824, 0.1348], ["H", "8f", 0.0521, 0.2291, 0.9054], ["H", "8f", 0.0754, 0.0713, 0.3261], ["H", "8f", 0.2012, 0.2287, 0.1595], ["H", "8f", 0.2195, 0.4161, 0.7724], ["H", "8f", 0.2252, 0.065, 0.5778], ["Mn", "4e", 0, 0.4176, 0.25], ["C", "8f", 0.0479, 0.079, 0.8335], ["C", "8f", 0.0864, 0.1693, 0.938], ["C", "8f", 0.1004, 0.01, 0.3901], ["C", "8f", 0.1752, 0.169, 0.089], ["C", "8f", 0.1894, 0.0064, 0.5409], ["Br", "8f", 0.1035, 0.4359, 0.0255], ["Br", "8f", 0.1146, 0.2787, 0.492]]}}, "measured": ["Measured at 173 K: a = 15.996 Å, b = 13.148 Å, c = 7.131 Å and β = 114.99° (Gillon et al., Journal of the Chemical Society, Dalton Transactions, 2000; COD 7009998). The relaxed volume is 2.5% smaller. In the measured cell, the relaxed fractional coordinates put every atom but H within 0.02 Å of its measured place, and every H within 0.18 Å. A measured place of H is often rough, above all where it was found with X-rays, which hardly see H and put it too near the atom that it is bonded to."], "notes_on_the_results": {"notes": ["DFT reaches this structure both by itself and after a learned potential has taken the relaxation's first steps. No distortion of lower symmetry was looked for, except any that an order of spins or orbitals brings, so the crystal may be unstable against one.", "The lowest orders that were compared lie within 1 meV per magnetic atom of each other, so in this method the crystal would order only below about 10 K, if at all, unless other pairs of spins couple more strongly.", "Through its 6 Br, Mn shares edges with 2 Mn. That count leaves out N and C.", "The strongest bonds, judged by their lengths, form chains and separate C₁₀H₁₀N₂ groups, and the shortest contact between those is H–Br at 2.56 Å. Between atoms other than H it is N–C at 3.28 Å.", "The formation energy is relative to N₂ molecules, H₂ molecules, antiferromagnetic δ-Mn (lower in r²SCAN+rVV10 than its usual form), graphite and solid Br₂.", "The magnetic order is undecided, since the lowest states are too close to rank with confidence.", "The gap depends on the order: in r²SCAN+rVV10 and on the same k-points, another state, with a net moment of 5.0 μB per formula unit, has a gap that is 0.08 eV narrower.", "The band gap is direct, at a point near k = (1.11, 0, −0.33). The valence bands are as high at the zone-boundary point k = (0, 0, 0.5), to within 0.01 eV. Here k is in the reciprocal axes of the conventional cell."]}, "run_times": {"relaxation_and_ground_state": ["The learned potential PET-OMat, first guess at the structure, which DFT may not use (54 atoms): 25 s on 4 vCPUs (AMD EPYC).", "r²SCAN+rVV10 single point, 15 runs (spin-polarised): from 13 s (54 atoms, 18 k-points) to 52 s (54 atoms, 96 k-points) on 16 vCPUs (AMD EPYC), summing to 7.0 min.", "r²SCAN+rVV10 relaxation, 5 runs (54 atoms, spin-polarised): from 20 s (32 k-points, 2 steps) to 2.3 min (60 k-points, 14 steps) on 16 vCPUs (AMD EPYC), summing to 5.0 min.", "r²SCAN+rVV10 single point with band energies, 2 runs (54 atoms, 75 k-points, spin-polarised): 88 s (bands at 36 k-points) and 2.9 min (bands at 84 k-points) on 16 vCPUs (AMD EPYC).", "Together these used 4.4 vCPU-hours."]}}